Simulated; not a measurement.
{"material": "amorphous Ti₄₈La₃₅Hf₁₇ oxide", "nominal_atomic_percent": {"Hf": 6.02, "La": 12.39, "O": 64.6, "Ti": 16.99}, "how_its_cells_were_made": "The learned potential PET-MAD-S 1.6 cooled 6 melts of about 99 atoms (starting temperature 3800 to 4200 K) at 84 to 91 K/ps, with its pressure corrected to DFT's, to 45% of their starting temperature, and then to 300 K in a few ps. VASP, in r²SCAN+rVV10 without spin, then relaxed each glass's atoms and volume at 0 K. Springs kept the hot anions from pairing. So fast a quench leaves more disorder than a real glass has, and the composition may really crystallise or unmix.", "cell": "Number 6 of 6. One cell's values scatter about the glass's.", "atoms_in_the_cell": {"Hf": 6, "La": 14, "O": 67, "Ti": 17}, "structure": {"method": "A learned potential's quench, last relaxed in r²SCAN+rVV10 by our DFT code.", "cubic_cell_side_angstrom": 11.129, "positions_angstrom": {"Hf": [[7.25, 6.11, 1.79], [2.93, 9.79, 0.23], [10.1, 6.8, 3.03], [9.26, 10.6, 1.38], [3.16, 0.56, 8.64], [4.69, 4.9, 3.82]], "La": [[4.81, 2.04, 0.74], [5.68, 2.76, 6.79], [9.09, 2.94, 1.44], [10.05, 5.19, 7.05], [9.4, 0.77, 5.0], [2.09, 7.09, 8.73], [6.95, 8.03, 4.7], [1.63, 4.81, 1.13], [0.9, 1.5, 0.05], [2.59, 2.12, 3.77], [3.26, 9.35, 6.15], [0.91, 10.1, 3.37], [11.06, 10.19, 8.42], [7.77, 8.05, 8.75]], "O": [[2.99, 2.48, 6.32], [4.76, 10.58, 1.19], [10.35, 0.55, 2.63], [3.87, 7.38, 7.19], [4.7, 4.86, 5.99], [2.71, 4.46, 4.58], [8.49, 2.58, 3.75], [6.97, 0.85, 7.91], [8.64, 5.2, 9.01], [5.16, 6.01, 1.81], [8.04, 4.9, 0.31], [1.29, 5.92, 6.18], [3.22, 5.81, 10.52], [4.27, 8.14, 0.33], [7.77, 0.09, 2.97], [0.7, 7.74, 4.16], [3.02, 10.84, 4.19], [8.24, 7.53, 2.71], [3.08, 9.05, 2.5], [4.43, 7.08, 4.28], [1.3, 1.36, 8.86], [6.72, 6.84, 6.76], [10.65, 3.9, 11.08], [7.75, 9.44, 0.98], [5.47, 6.8, 9.18], [10.41, 8.79, 2.07], [10.64, 10.07, 10.94], [5.99, 4.48, 8.26], [4.92, 1.06, 3.11], [8.22, 4.06, 6.04], [2.63, 9.72, 9.24], [5.67, 8.71, 2.58], [8.75, 10.27, 8.99], [1.64, 10.82, 1.32], [9.76, 7.77, 7.44], [6.87, 1.04, 5.35], [2.73, 3.24, 10.78], [6.81, 2.45, 1.76], [2.63, 6.3, 2.67], [9.64, 7.53, 10.24], [6.05, 3.34, 4.33], [7.39, 9.45, 6.65], [10.39, 0.93, 7.15], [8.84, 0.9, 0.05], [3.09, 4.84, 8.11], [0.69, 3.51, 6.88], [4.6, 10.94, 7.31], [3.22, 0.6, 10.66], [8.83, 5.01, 2.82], [1.49, 8.14, 10.99], [4.32, 2.33, 8.89], [0.17, 5.69, 9.17], [5.38, 4.42, 10.74], [6.3, 10.33, 10.13], [6.69, 7.34, 0.2], [1.08, 8.56, 6.95], [5.38, 9.9, 4.88], [9.58, 6.72, 5.04], [7.3, 2.53, 9.9], [1.92, 11.11, 6.98], [10.71, 6.35, 1.05], [0.65, 1.32, 4.94], [3.98, 3.6, 2.43], [10.17, 9.65, 5.19], [1.26, 2.69, 1.97], [0.31, 5.2, 3.45], [6.65, 5.7, 3.82]], "Ti": [[9.98, 5.53, 10.39], [6.76, 1.54, 3.38], [7.63, 0.38, 9.6], [5.22, 6.1, 7.32], [10.87, 8.26, 0.28], [0.93, 1.59, 6.76], [4.93, 6.46, 10.86], [6.07, 9.22, 0.63], [2.38, 4.23, 6.5], [3.84, 3.99, 9.6], [4.09, 7.52, 2.54], [10.7, 8.1, 5.89], [7.11, 4.24, 9.78], [7.79, 4.21, 4.35], [4.54, 10.33, 3.2], [1.6, 6.04, 4.28], [6.31, 10.84, 6.52]]}}, "density": {"method": "The volume that VASP's r²SCAN+rVV10 gave after the learned potential's quench.", "known_error": "It was 4% from the measured density (root mean square) in 45 oxide glasses and dense films.", "g_per_cm3": 5.9}, "thermal_conductivity": {"method": "Calculated by the harmonic theory of Allen and Feldman, in r²SCAN+rVV10 without spin, by our plane-wave PAW DFT code. That relaxed the cell's atoms again at its volume, to 0.003 eV/Å, and found its force constants by perturbation theory, at 500 eV and Γ. They were interpolated to 4×4×4 wavevectors, with the long-ranged forces of the Born charges. A mode's diffusivity sums its couplings to the others by the heat flux, and we gave that sum's delta function a Gaussian's standard deviation of 1 meV, which is four spacings of the lower half of the modes. The modes have Bose–Einstein statistics, and the structure is frozen at every temperature. Anharmonicity, the long free paths of sound waves, any electrons' heat and a film's interfaces are left out.", "known_error": "It usually reads low, and it failed its check on films. For about 55 bulk oxide glasses at room temperature, it gave a median 0.8 of the measured value, and 0.65 to 1.1 for eight in ten. About a quarter of those were measured as diffusivities, which we multiplied by our own heat capacities. For 19 oxide and nitride films the median was 0.8 too, but that range was 0.5 to 1.6, and it predicted the changes between one laboratory's films no better than assuming none. In–Zn and In–Ga–Zn oxides read 0.45 to 0.75, and no oxide of Hf or Zr could be checked. Other temperatures are nearly unchecked, and the cold values can be much lower still, as Si₃N₄'s was at 100 K.", "at_300_k_w_per_m_k": 0.802, "along_x_y_and_z_at_300_k_w_per_m_k": [0.722, 0.832, 0.852], "by_temperature_w_per_m_k": {"100 K": 0.386, "150 K": 0.539, "200 K": 0.656, "250 K": 0.741, "300 K": 0.802, "400 K": 0.878, "500 K": 0.921, "600 K": 0.947}}, "dielectric_response": {"method": "Perturbation theory in r²SCAN+rVV10 by our DFT code, on a shifted 2×2×2 mesh, with the ions' part from the harmonic modes at Γ. One soft mode can dominate that part in a cell.", "known_error": "These weren't themselves checked against measurements. In 356 oxide cells both constants were a median 2% above those of a method in VASP, whose static constant erred by about 25% against measured oxides. That one was 1.6 to 1.8 times too high for five of nine films with much La or Zr, and only 0.4 to 0.6 of the four highest measured constants, those of Nb₂O₅, SrTa₂O₆, LaLuO₃ and a bismuth borate.", "electronic_dielectric_constant": 4.66, "static_dielectric_constant": 24.8, "mean_born_charges_e": {"Hf": 4.95, "La": 4.37, "O": -2.53, "Ti": 4.62}}, "run_times": ["r²SCAN+rVV10 relaxation, perturbation theory with a field and Allen–Feldman sums in our DFT code (104 atoms): 827 s on 16 vCPUs (AMD EPYC)."]}